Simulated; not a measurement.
{"formula": "Ge2AsS2", "space_group": "C2/m", "property": "Seebeck coefficient against doping and temperature", "of": {"carriers": "electrons"}, "method": {"name": "Boltzmann equation at a constant relaxation time, on r²SCAN's bands with spin–orbit coupling and without rVV10", "program": "The DFT code and BoltzTraP2 26.3.1", "known_error": "In our tests on six undoped semimetals at 300 K, it had the wrong sign in four, and missed the measured coefficients by 9 to 177 μV/K. In later tests with the DFT code on ScAs and WSi₂, whose bands overlap by over 1 eV, it had the right signs, and missed their small coefficients by up to 7 μV/K. Our only test on a doped crystal whose bands overlap by over 0.1 eV in r²SCAN was Cu₃SbSe₄, which is really a semiconductor, and there it missed measured coefficients by up to 340 μV/K. Our checks add no k-points between the lines that a note describes, so a value can occasionally be off by several times what they show, above all where many bands cross near an edge, as in a supercell."}, "notes": ["Each mass is that of one parabolic band with as many electrons and the same conductivity or Seebeck coefficient. Those are of the electrons alone, and count the undoped crystal's own among them. The Seebeck mass is null where no such band was found.", "While one sign of carrier conducts, the coefficient depends on how the relaxation time changes with energy, and not on its length. The second set of values has scattering in proportion to the density of states, which in doped crystals missed measurements by more, nearly always falling short, and sometimes had the wrong sign. Among undoped semimetals it had the measured sign in CoSi, NbP, NbAs, TaAs and ScAs, but on r²SCAN's bands not in Fe₂VAl.", "Doping only moves the Fermi level in the static crystal's bands, which is crude at 10²¹ per cm³. Phonon drag and polarons are left out, and whether the crystal can be so doped or so heated isn't calculated."], "caution": "Some of these results are doubtful; see the notes after them.", "values": {"net_doping_per_cm3": [1e+18, 1e+19, 1e+20, 1e+21], "seebeck_coefficient_microvolt_per_K": {"300 K": [6, 6, 6, 9], "600 K": [11, 11, 12, 18], "900 K": [15, 15, 16, 24]}, "seebeck_coefficient_with_scattering_by_density_of_states_microvolt_per_K": {"300 K": [2, 2, 3, 9], "600 K": [4, 4, 5, 18], "900 K": [5, 5, 7, 24]}, "seebeck_coefficient_by_axis_microvolt_per_K": {"best conducting": {"300 K": [7, 7, 7, 12], "600 K": [13, 13, 14, 23], "900 K": [18, 18, 19, 31]}, "second": {"300 K": [4, 4, 4, 5], "600 K": [7, 7, 8, 10], "900 K": [10, 10, 10, 14]}, "third": {"300 K": [5, 5, 5, 4], "600 K": [10, 10, 10, 9], "900 K": [17, 17, 16, 13]}}, "conductivity_over_relaxation_time_1e18_per_ohm_m_s": {"300 K": [120, 120, 120, 110], "600 K": [120, 120, 120, 110], "900 K": [120, 120, 120, 100]}, "conductivity_over_relaxation_time_by_axis_1e18_per_ohm_m_s": {"best conducting": {"300 K": [230, 230, 230, 190], "600 K": [230, 230, 220, 190], "900 K": [220, 220, 220, 190]}, "second": {"300 K": [130, 130, 130, 120], "600 K": [130, 130, 130, 120], "900 K": [130, 130, 130, 120]}, "third": {"300 K": [4.1, 4.1, 4.1, 3.8], "600 K": [4.1, 4.1, 4.1, 3.8], "900 K": [4.1, 4.1, 4.1, 3.8]}}, "undoped_seebeck_coefficient_microvolt_per_K": {"300 K": 6, "600 K": 11, "900 K": 15}, "undoped_seebeck_coefficient_with_scattering_by_density_of_states_microvolt_per_K": {"300 K": 2, "600 K": 4, "900 K": 5}, "undoped_seebeck_coefficient_by_axis_microvolt_per_K": {"best conducting": {"300 K": 7, "600 K": 13, "900 K": 18}, "second": {"300 K": 4, "600 K": 7, "900 K": 10}, "third": {"300 K": 5, "600 K": 10, "900 K": 17}}, "undoped_conductivity_over_relaxation_time_1e18_per_ohm_m_s": {"300 K": 120, "600 K": 120, "900 K": 120}, "undoped_conductivity_over_relaxation_time_by_axis_1e18_per_ohm_m_s": {"best conducting": {"300 K": 230, "600 K": 230, "900 K": 220}, "second": {"300 K": 130, "600 K": 130, "900 K": 130}, "third": {"300 K": 4.1, "600 K": 4.1, "900 K": 4.1}}, "undoped_carriers_of_each_sign_per_cm3": {"300 K": 2e+21, "600 K": 2e+21, "900 K": 2e+21}, "fermi_level_above_the_conduction_band_bottom_eV": {"300 K": [1.08, 1.08, 1.09, 1.21], "600 K": [1.08, 1.08, 1.09, 1.21], "900 K": [1.08, 1.08, 1.09, 1.21]}, "conductivity_mass_in_electron_masses": {"300 K": [1.0, 1.0, 1.0, 1.3], "600 K": [1.0, 1.0, 1.1, 1.3], "900 K": [1.1, 1.1, 1.1, 1.4]}, "seebeck_mass_in_electron_masses": {"300 K": [null, null, null, null], "600 K": [null, null, null, null], "900 K": [null, null, null, null]}, "overlap_of_these_bands_eV": 1.74}, "structure": {"cell": {"a": 19.172, "b": 3.482, "c": 7.141, "beta": 97.17}, "sites": [["Ge", "4i", 0.1053, 0, 0.3783], ["Ge", "4i", 0.3371, 0, 0.0869], ["As", "4i", 0.2378, 0, 0.3831], ["S", "4i", 0.0969, 0, 0.759], ["S", "4i", 0.4273, 0, 0.8272]], "relaxed_in": "r²SCAN+rVV10", "starting_structure": "a calculated one from the Alexandria database"}, "ground_state": {"method": "r²SCAN+rVV10", "program": "dft", "energy_above_hull_meV_per_atom": 197, "magnetic_order": "none"}, "notes_on_the_results": {"notes": ["The undoped crystal's own electrons and holes change the coefficient by 10 μV/K or more up to 10²¹ per cm³ at 300 K, up to 10²¹ at 600 K and up to 10²¹ at 900 K, and the second set's often at heavier doping and lower temperature too. Those values, of which some even have their sign reversed, hang on the overlap, and on giving electrons and holes the same relaxation time. r²SCAN can close a real gap. HSE06 gives these bands no gap.", "The bands have an overlap of 1.74 eV, against an overlap of 1.71 eV without spin–orbit coupling. A narrow gap or an overlap can change much with the method, and these results with it.", "Within 0.3 eV of their bottom, the conduction bands have minima at a point near k = (0.19, 0.49, 0.48) (2 valleys). Here k is in the reciprocal axes of the conventional cell. Valleys with a barrier of under 15 meV between them count as one. Where two bands cross, the interpolation can make the crossing look like a valley.", "The sums count the calculated bands' states within 1.2 eV of the band edges, with BoltzTraP2's limit on the Fermi function's argument (fd._FD_XMAX) set to 60. For the second set, our script finds the mean squared velocity at each energy in bins of 0.005 meV, on up to eight randomly shifted k-meshes.", "BoltzTraP2 interpolated the bands from 2,251 k-points that symmetry leaves distinct, and misses further points in and around the overlap by about 1 meV. The crystal's lattice planes lie up to 9.5 Å apart, so each k-point near a band edge was put on a line of 16 across the zone, at right angles to those planes. As a check, the sums were repeated with lines of half as many, and with a Fourier series that is smoother from one line to the next, and on a coarser mesh of the interpolated bands, each time with other random shifts. That changes the given tables of Seebeck coefficients and conductivities by 1% or less, with a coefficient's size taken as at least 86 μV/K and at most 500.", "If the real crystal has a gap, even HSE06 may leave it too narrow or closed, since the structure was relaxed without one, which can move the bonds that set it.", "The undoped values hang on the overlap, and the coefficient above all on the assumption that electrons and holes have the same relaxation time.", "The values without an axis are for grains of all orientations side by side. In so low a symmetry the axes are the conductivity's principal ones, which are found anew at each doping and temperature. It can conduct under 5% as well along the third as it does at best, so the coefficient there is of little use, and a few carriers of the other sign can set it.", "No doping that was calculated gives the coefficient the carriers' own sign, so they have no power factor.", "The remaining notes are on the crystal's structure and ground state.", "Started from a learned potential's guess instead, DFT relaxes the crystal into another form, with space group C2/m and 22.35 Å³ per atom, which is 44 meV per atom lower, and which the energy above the hull doesn't count."]}, "run_times": {"this_property": ["r²SCAN single point (10 atoms, 40 k-points): 9 s on 4 vCPUs (AMD EPYC).", "r²SCAN single point (10 atoms, 400 k-points): 9 s on 16 vCPUs (AMD EPYC).", "r²SCAN single point with band energies (10 atoms, 225 k-points, bands at 264 k-points): 16 s on 16 vCPUs (AMD EPYC).", "r²SCAN+SOC single point with band energies, 4 runs (10 atoms, 240 k-points): from 28 s (bands at 32 k-points) to 61 s (bands at 263 k-points) on 16 vCPUs (AMD EPYC), summing to 3.0 min.", "r²SCAN+SOC single point with band energies, 7 runs (10 atoms, 240 k-points): from 46 s (bands at 235 k-points) to 2.8 min (bands at 236 k-points) on 16 vCPUs (Intel Xeon), summing to 12 min.", "BoltzTraP2, band interpolation and Boltzmann transport, 2 runs (10 atoms, 9 bands, 2,251 irreducible k-points): 2.2 to 3.1 min each on 16 vCPUs.", "BoltzTraP2, band interpolation and Boltzmann transport, 2 runs (10 atoms, 9 bands): 1.9 min (2,251 irreducible k-points) and 2.0 min (1,171 irreducible k-points) on 4 vCPUs (AMD EPYC).", "BoltzTraP2, band interpolation and search for valleys (10 atoms, 9 bands, 609 irreducible k-points): 23 s on 4 vCPUs (Intel Xeon).", "Together these used 5.8 vCPU-hours."]}}